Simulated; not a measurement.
{"material": "amorphous Ca₀.₉Al₀.₁O₁.₀₅ on GaN", "family": "amorphous insulators on GaN and silicon carbide", "design": {"channel": "GaN", "host": "Ca", "guest": "Al", "share": 0.1, "nitrogen": 0}, "what": "one periodic stack of amorphous Ca₀.₉Al₀.₁O₁.₀₅ and GaN(0001), with two interfaces", "formula": "Al6Ca52Ga120H18N120O70", "method": "Quenched from the melt with the learned potential PET-MAD, and partly relaxed in r²SCAN with the channel's inner planes held. The barriers use this stack's line-up, HSE06 edges for the channel, and dielectric-dependent PBE0 edges for the vibrating glass. The channel is two mirrored halves, whose backs are capped with hydrogen and face each other across a gap.", "check_against_measurements": {"summary": "Barriers for holes were compared with 18 photoemission values from three groups, mostly of simple oxides on GaN. A change of insulator within one group's values was 0.63 eV off, against 1.03 eV for predicting no change, but among the metal oxides alone it was hardly better than predicting no change. Barriers for electrons failed the same check (1.6 eV off, no better than no change), and oxynitrides, the interface's own dipole and the other properties are unchecked.", "properties": {"barrier for holes": {"bar": "missed, with an error in a change of 0.63 eV, where 0.5 was allowed and predicting no change gives 1.03", "least_change_taken_as_resolved": "0.65 eV"}}, "failed": {"barrier for electrons": "an error in a change of 1.63 eV, against a bar of 0.50 and 1.60 for predicting no change"}}, "known_limit": "Against 12 measured cases on GaN and SiC, ten of this method's conduction edges were within about 0.8 eV, as often high as low. MgO's was about 3 eV too low, and that of an oxide of Al and Ti 1.5 eV too high. So a change in the barrier for electrons between insulators was no better than predicting none.", "caveats": ["By our own rule, a cell is partly crystallised if its cations' strongest Bragg peak is over half a perfect crystal's. Glassy ones have 0.15 to 0.4 of it, and some lie between.", "The hybrid's gaps of these glasses can miss those of real films by about 2 eV either way. Silica's is 9.9 eV against a measured 8.9 (Afanas'ev and Stesmans, 2000), and MgO's barriers on GaN are 2.3 eV for holes and 0.1 for electrons, against a measured 1.2 and 2.8 (Supardan and colleagues, 2019)."], "quench_ps": 13.8, "partly_crystallised": false, "strongest_bragg_peak_of_the_cations": 0.209, "barriers_ev": {"electrons": 0.787, "holes": 1.357}, "r2scan_gap_at_one_k_point_ev": 2.353, "largest_force_left_ev_angstrom": 0.094, "structure_from_learned_potential": {"lattice_angstrom": [[9.567, 5.524, 0.0], [-9.567, 5.524, 0.0], [0.0, 0.0, 52.867]], "sites_fractional": [["Ga", 0.0025, 0.5024, 0.5315], ["Ga", 0.1729, 0.834, 0.5306], ["Ga", 0.0038, 0.0067, 0.5303], ["Ga", 0.1693, 0.3369, 0.5299], ["Ga", 0.3365, 0.6701, 0.5294], ["Ga", 0.3363, 0.1674, 0.5303], ["Ga", 0.5025, 0.5016, 0.5291], ["Ga", 0.671, 0.8365, 0.531], ["Ga", 0.501, 0.0022, 0.5313], ["Ga", 0.6717, 0.3372, 0.5313], ["Ga", 0.8319, 0.6653, 0.5307], ["Ga", 0.8363, 0.1678, 0.5316], ["N", 0.1689, 0.6668, 0.5182], ["N", 0.3358, 0.0008, 0.5181], ["N", 0.1708, 0.1715, 0.5183], ["N", 0.3357, 0.5025, 0.5179], ["N", 0.5034, 0.8368, 0.5188], ["N", 0.5044, 0.3355, 0.5185], ["N", 0.6682, 0.6688, 0.5182], ["N", 0.836, 0.0027, 0.5184], ["N", 0.6692, 0.1685, 0.5194], ["N", 0.8366, 0.502, 0.5185], ["N", 0.0028, 0.8353, 0.5197], ["N", 0.0016, 0.3347, 0.5189], ["Ga", 0.1665, 0.6664, 0.4815], ["Ga", 0.3338, 0.9999, 0.4815], ["Ga", 0.1673, 0.1673, 0.4815], ["Ga", 0.3335, 0.5002, 0.4812], ["Ga", 0.5008, 0.8342, 0.4818], ["Ga", 0.5009, 0.3334, 0.4816], ["Ga", 0.6672, 0.6673, 0.4815], ["Ga", 0.8336, 0.0005, 0.4817], ["Ga", 0.667, 0.1669, 0.4822], ["Ga", 0.8337, 0.5001, 0.4818], ["Ga", 0.0004, 0.8335, 0.4822], ["Ga", 0.9998, 0.3334, 0.4819], ["N", 0.0, 0.5, 0.4695], ["N", 0.1667, 0.8333, 0.4695], ["N", 0.0, 0.0, 0.4695], ["N", 0.1667, 0.3333, 0.4695], ["N", 0.3333, 0.6667, 0.4695], ["N", 0.3333, 0.1667, 0.4695], ["N", 0.5, 0.5, 0.4695], ["N", 0.6667, 0.8333, 0.4695], ["N", 0.5, 0.0, 0.4695], ["N", 0.6667, 0.3333, 0.4695], ["N", 0.8333, 0.6667, 0.4695], ["N", 0.8333, 0.1667, 0.4695], ["Ga", 0.0, 0.5, 0.4325], ["Ga", 0.1667, 0.8333, 0.4325], ["Ga", 0.0, 0.0, 0.4325], ["Ga", 0.1667, 0.3333, 0.4325], ["Ga", 0.3333, 0.6667, 0.4325], ["Ga", 0.3333, 0.1667, 0.4325], ["Ga", 0.5, 0.5, 0.4325], ["Ga", 0.6667, 0.8333, 0.4325], ["Ga", 0.5, 0.0, 0.4325], ["Ga", 0.6667, 0.3333, 0.4325], ["Ga", 0.8333, 0.6667, 0.4325], ["Ga", 0.8333, 0.1667, 0.4325], ["N", 0.1667, 0.6667, 0.4204], ["N", 0.3333, 1.0, 0.4204], ["N", 0.1667, 0.1667, 0.4204], ["N", 0.3333, 0.5, 0.4204], ["N", 0.5, 0.8333, 0.4204], ["N", 0.5, 0.3333, 0.4204], ["N", 0.6667, 0.6667, 0.4204], ["N", 0.8333, 1.0, 0.4204], ["N", 0.6667, 0.1667, 0.4204], ["N", 0.8333, 0.5, 0.4204], ["N", 0.0, 0.8333, 0.4204], ["N", 1.0, 0.3333, 0.4204], ["Ga", 0.1667, 0.6667, 0.3833], ["Ga", 0.3333, 1.0, 0.3833], ["Ga", 0.1667, 0.1667, 0.3833], ["Ga", 0.3333, 0.5, 0.3833], ["Ga", 0.5, 0.8333, 0.3833], ["Ga", 0.5, 0.3333, 0.3833], ["Ga", 0.6667, 0.6667, 0.3833], ["Ga", 0.8333, 1.0, 0.3833], ["Ga", 0.6667, 0.1667, 0.3833], ["Ga", 0.8333, 0.5, 0.3833], ["Ga", 0.0, 0.8333, 0.3833], ["Ga", 1.0, 0.3333, 0.3833], ["N", 0.0, 0.5, 0.3712], ["N", 0.1667, 0.8333, 0.3712], ["N", 0.0, 0.0, 0.3712], ["N", 0.1667, 0.3333, 0.3712], ["N", 0.3333, 0.6667, 0.3712], ["N", 0.3333, 0.1667, 0.3712], ["N", 0.5, 0.5, 0.3712], ["N", 0.6667, 0.8333, 0.3712], ["N", 0.5, 0.0, 0.3712], ["N", 0.6667, 0.3333, 0.3712], ["N", 0.8333, 0.6667, 0.3712], ["N", 0.8333, 0.1667, 0.3712], ["Ga", 0.0, 0.5, 0.3342], ["Ga", 0.1667, 0.8333, 0.3342], ["Ga", 0.0, 0.0, 0.3342], ["Ga", 0.1667, 0.3333, 0.3342], ["Ga", 0.3333, 0.6667, 0.3342], ["Ga", 0.3333, 0.1667, 0.3342], ["Ga", 0.5, 0.5, 0.3342], ["Ga", 0.6667, 0.8333, 0.3342], ["Ga", 0.5, 0.0, 0.3342], ["Ga", 0.6667, 0.3333, 0.3342], ["Ga", 0.8333, 0.6667, 0.3342], ["Ga", 0.8333, 0.1667, 0.3342], ["N", 0.1667, 0.6667, 0.3221], ["N", 0.3333, 1.0, 0.3221], ["N", 0.1667, 0.1667, 0.3221], ["N", 0.3333, 0.5, 0.3221], ["N", 0.5, 0.8333, 0.3221], ["N", 0.5, 0.3333, 0.3221], ["N", 0.6667, 0.6667, 0.3221], ["N", 0.8333, 1.0, 0.3221], ["N", 0.6667, 0.1667, 0.3221], ["N", 0.8333, 0.5, 0.3221], ["N", 0.0, 0.8333, 0.3221], ["N", 1.0, 0.3333, 0.3221], ["H", 0.3333, 1.0, 0.3028], ["H", 0.1667, 0.1667, 0.3028], ["H", 0.3333, 0.5, 0.3028], ["H", 0.5, 0.8333, 0.3028], ["H", 0.6667, 0.6667, 0.3028], ["H", 0.6667, 0.1667, 0.3028], ["H", 0.8333, 0.5, 0.3028], ["H", 0.0, 0.8333, 0.3028], ["H", 1.0, 0.3333, 0.3028], ["Ga", 0.9968, 0.5074, 0.9996], ["Ga", 0.1842, 0.8339, 0.9997], ["Ga", 0.0004, 0.9948, 0.9978], ["Ga", 0.1736, 0.3561, 0.0018], ["Ga", 0.3205, 0.65, 0.9997], ["Ga", 0.3357, 0.1724, 0.9973], ["Ga", 0.5145, 0.4986, 0.9995], ["Ga", 0.6616, 0.8267, 0.9976], ["Ga", 0.4834, 0.9829, 0.0029], ["Ga", 0.6635, 0.3156, 0.0023], ["Ga", 0.8546, 0.6593, 0.9999], ["Ga", 0.8372, 0.1615, 0.9973], ["N", 0.1653, 0.6634, 0.0134], ["N", 0.333, 0.0092, 0.013], ["N", 0.1665, 0.1743, 0.009], ["N", 0.3507, 0.5025, 0.0133], ["N", 0.492, 0.8198, 0.0118], ["N", 0.5008, 0.328, 0.0125], ["N", 0.6823, 0.6689, 0.0099], ["N", 0.8323, 0.9932, 0.0106], ["N", 0.6635, 0.1463, 0.0121], ["N", 0.8248, 0.4853, 0.014], ["N", 0.0127, 0.8339, 0.0113], ["N", 0.9958, 0.3355, 0.0115], ["Ga", 0.1664, 0.6663, 0.0496], ["Ga", 0.3327, 0.0018, 0.0496], ["Ga", 0.1669, 0.1674, 0.0478], ["Ga", 0.3363, 0.5009, 0.0497], ["Ga", 0.4995, 0.8308, 0.049], ["Ga", 0.4993, 0.3325, 0.049], ["Ga", 0.6691, 0.6673, 0.048], ["Ga", 0.8331, 0.9991, 0.0479], ["Ga", 0.6672, 0.164, 0.0492], ["Ga", 0.8325, 0.4985, 0.0499], ["Ga", 0.0018, 0.8338, 0.0485], ["Ga", 0.9983, 0.3334, 0.0488], ["N", 0.0, 0.5, 0.0612], ["N", 0.1667, 0.8333, 0.0612], ["N", 0.0, 0.0, 0.0612], ["N", 0.1667, 0.3333, 0.0612], ["N", 0.3333, 0.6667, 0.0612], ["N", 0.3333, 0.1667, 0.0612], ["N", 0.5, 0.5, 0.0612], ["N", 0.6667, 0.8333, 0.0612], ["N", 0.5, 0.0, 0.0612], ["N", 0.6667, 0.3333, 0.0612], ["N", 0.8333, 0.6667, 0.0612], ["N", 0.8333, 0.1667, 0.0612], ["Ga", 0.0, 0.5, 0.0983], ["Ga", 0.1667, 0.8333, 0.0983], ["Ga", 0.0, 0.0, 0.0983], ["Ga", 0.1667, 0.3333, 0.0983], ["Ga", 0.3333, 0.6667, 0.0983], ["Ga", 0.3333, 0.1667, 0.0983], ["Ga", 0.5, 0.5, 0.0983], ["Ga", 0.6667, 0.8333, 0.0983], ["Ga", 0.5, 0.0, 0.0983], ["Ga", 0.6667, 0.3333, 0.0983], ["Ga", 0.8333, 0.6667, 0.0983], ["Ga", 0.8333, 0.1667, 0.0983], ["N", 0.1667, 0.6667, 0.1104], ["N", 0.3333, 1.0, 0.1104], ["N", 0.1667, 0.1667, 0.1104], ["N", 0.3333, 0.5, 0.1104], ["N", 0.5, 0.8333, 0.1104], ["N", 0.5, 0.3333, 0.1104], ["N", 0.6667, 0.6667, 0.1104], ["N", 0.8333, 1.0, 0.1104], ["N", 0.6667, 0.1667, 0.1104], ["N", 0.8333, 0.5, 0.1104], ["N", 0.0, 0.8333, 0.1104], ["N", 1.0, 0.3333, 0.1104], ["Ga", 0.1667, 0.6667, 0.1474], ["Ga", 0.3333, 1.0, 0.1474], ["Ga", 0.1667, 0.1667, 0.1474], ["Ga", 0.3333, 0.5, 0.1474], ["Ga", 0.5, 0.8333, 0.1474], ["Ga", 0.5, 0.3333, 0.1474], ["Ga", 0.6667, 0.6667, 0.1474], ["Ga", 0.8333, 1.0, 0.1474], ["Ga", 0.6667, 0.1667, 0.1474], ["Ga", 0.8333, 0.5, 0.1474], ["Ga", 0.0, 0.8333, 0.1474], ["Ga", 1.0, 0.3333, 0.1474], ["N", 0.0, 0.5, 0.1595], ["N", 0.1667, 0.8333, 0.1595], ["N", 0.0, 0.0, 0.1595], ["N", 0.1667, 0.3333, 0.1595], ["N", 0.3333, 0.6667, 0.1595], ["N", 0.3333, 0.1667, 0.1595], ["N", 0.5, 0.5, 0.1595], ["N", 0.6667, 0.8333, 0.1595], ["N", 0.5, 0.0, 0.1595], ["N", 0.6667, 0.3333, 0.1595], ["N", 0.8333, 0.6667, 0.1595], ["N", 0.8333, 0.1667, 0.1595], ["Ga", 0.0, 0.5, 0.1965], ["Ga", 0.1667, 0.8333, 0.1965], ["Ga", 0.0, 0.0, 0.1965], ["Ga", 0.1667, 0.3333, 0.1965], ["Ga", 0.3333, 0.6667, 0.1965], ["Ga", 0.3333, 0.1667, 0.1965], ["Ga", 0.5, 0.5, 0.1965], ["Ga", 0.6667, 0.8333, 0.1965], ["Ga", 0.5, 0.0, 0.1965], ["Ga", 0.6667, 0.3333, 0.1965], ["Ga", 0.8333, 0.6667, 0.1965], ["Ga", 0.8333, 0.1667, 0.1965], ["N", 0.1667, 0.6667, 0.2086], ["N", 0.3333, 1.0, 0.2086], ["N", 0.1667, 0.1667, 0.2086], ["N", 0.3333, 0.5, 0.2086], ["N", 0.5, 0.8333, 0.2086], ["N", 0.5, 0.3333, 0.2086], ["N", 0.6667, 0.6667, 0.2086], ["N", 0.8333, 1.0, 0.2086], ["N", 0.6667, 0.1667, 0.2086], ["N", 0.8333, 0.5, 0.2086], ["N", 0.0, 0.8333, 0.2086], ["N", 1.0, 0.3333, 0.2086], ["H", 0.3333, 1.0, 0.2279], ["H", 0.1667, 0.1667, 0.2279], ["H", 0.3333, 0.5, 0.2279], ["H", 0.5, 0.8333, 0.2279], ["H", 0.6667, 0.6667, 0.2279], ["H", 0.6667, 0.1667, 0.2279], ["H", 0.8333, 0.5, 0.2279], ["H", 0.0, 0.8333, 0.2279], ["H", 1.0, 0.3333, 0.2279], ["O", 0.0963, 0.9798, 0.7918], ["O", 0.5014, 0.4999, 0.8136], ["O", 0.9582, 0.6151, 0.9726], ["Ca", 0.26, 0.7752, 0.8335], ["O", 0.0071, 0.4934, 0.62], ["O", 0.2299, 0.2831, 0.8217], ["O", 0.014, 0.4449, 0.9243], ["O", 0.3399, 0.165, 0.5644], ["O", 0.7896, 0.3591, 0.8133], ["Ca", 0.8021, 0.3582, 0.649], ["O", 0.5546, 0.6032, 0.8804], ["O", 0.3598, 0.1853, 0.9614], ["Ca", 0.06, 0.1848, 0.6923], ["Ca", 0.6568, 0.6627, 0.59], ["Ca", 0.5601, 0.8458, 0.8833], ["Ca", 0.0214, 0.4998, 0.6976], ["Ca", 0.5057, 0.3383, 0.5875], ["O", 0.6168, 0.8225, 0.9637], ["Ca", 0.1358, 0.0593, 0.6422], ["Ca", 0.407, 0.4299, 0.8521], ["O", 0.232, 0.6087, 0.6692], ["Ca", 0.1426, 0.4028, 0.6463], ["O", 0.4827, 0.9345, 0.8519], ["O", 0.945, 0.9699, 0.6715], ["O", 0.3883, 0.7369, 0.9165], ["O", 0.9243, 0.648, 0.6696], ["Ca", 0.9619, 0.457, 0.7854], ["Ca", 0.8459, 0.5139, 0.5912], ["Ca", 0.1864, 0.1884, 0.5882], ["Ca", 0.3276, 0.9981, 0.5911], ["O", 0.242, 0.965, 0.6706], ["O", 0.0393, 0.5148, 0.7426], ["O", 0.8201, 0.6142, 0.8808], ["O", 0.3431, 0.659, 0.5651], ["Ca", 0.848, 0.4351, 0.8551], ["Ca", 0.5027, 0.9125, 0.9428], ["O", 0.0289, 0.8408, 0.62], ["Ca", 0.8211, 0.7495, 0.6446], ["O", 0.3592, 0.5259, 0.6097], ["O", 0.8196, 0.6589, 0.5656], ["Al", 0.3502, 0.3836, 0.7972], ["O", 0.16, 0.6677, 0.7949], ["Ca", 0.6712, 0.1699, 0.5859], ["Ca", 0.7803, 0.0355, 0.652], ["O", 0.565, 0.3012, 0.6694], ["Ca", 0.1234, 0.0499, 0.8301], ["Ca", 0.0966, 0.321, 0.9448], ["Ca", 0.464, 0.3954, 0.6437], ["Ca", 0.0567, 0.7534, 0.8798], ["O", 0.2467, 0.4111, 0.7745], ["Ca", 0.8166, 0.9535, 0.9413], ["O", 0.0798, 0.1426, 0.9128], ["O", 0.671, 0.5033, 0.616], ["Ca", 0.509, 0.8385, 0.588], ["Ca", 0.4061, 0.0777, 0.8694], ["O", 0.0871, 0.7897, 0.9211], ["Ca", 0.2025, 0.5384, 0.8965], ["O", 0.8717, 0.1761, 0.963], ["Ca", 0.1549, 0.6631, 0.9461], ["Ca", 0.2543, 0.6079, 0.7601], ["O", 0.5677, 0.6091, 0.6669], ["Ca", 0.1918, 0.145, 0.7645], ["Ca", 0.6766, 0.1458, 0.8362], ["O", 0.2418, 0.2709, 0.6652], ["O", 0.6144, 0.2716, 0.8606], ["Al", 0.234, 0.2822, 0.8986], ["O", 0.8837, 0.2364, 0.8545], ["O", 0.5589, 0.9054, 0.667], ["Ca", 0.7809, 0.2719, 0.9356], ["Ca", 0.1788, 0.6613, 0.5909], ["O", 0.2002, 0.5046, 0.9745], ["Al", 0.5345, 0.3293, 0.9541], ["O", 0.6443, 0.2755, 0.9686], ["O", 0.9517, 0.3009, 0.6733], ["O", 0.8418, 0.1691, 0.5666], ["O", 0.0241, 0.1763, 0.6162], ["Ca", 0.8534, 0.6256, 0.9324], ["Ca", 0.0364, 0.8487, 0.6951], ["O", 0.1946, 0.3616, 0.8729], ["O", 0.3561, 0.2435, 0.8849], ["Ca", 0.3502, 0.1786, 0.6896], ["Ca", 0.5009, 0.6097, 0.9333], ["Ca", 0.14, 0.7366, 0.6476], ["O", 0.4852, 0.5007, 0.5647], ["O", 0.1819, 0.8257, 0.5655], ["O", 0.195, 0.9232, 0.8516], ["O", 0.3511, 0.8384, 0.6176], ["O", 0.2945, 0.4183, 0.9209], ["Ca", 0.8485, 0.0054, 0.591], ["Al", 0.9167, 0.5783, 0.7397], ["Ca", 0.3768, 0.416, 0.7403], ["O", 0.5364, 0.4823, 0.9652], ["O", 0.8126, 0.4794, 0.7152], ["O", 0.6432, 0.3866, 0.9268], ["O", 0.4, 0.6155, 0.7304], ["Al", 0.3421, 0.5097, 0.5766], ["O", 0.2221, 0.1976, 0.7222], ["Ca", 0.5902, 0.408, 0.8892], ["O", 0.3173, 0.8527, 0.9725], ["Ca", 0.0481, 0.7784, 0.7777], ["Ca", 0.6975, 0.5174, 0.6873], ["O", 0.4182, 0.3062, 0.7752], ["Ca", 0.8904, 0.1081, 0.8868], ["Ca", 0.4419, 0.6992, 0.6929], ["O", 0.0216, 0.7617, 0.7341], ["O", 0.7402, 0.736, 0.9206], ["O", 0.6943, 0.0403, 0.9147], ["Ca", 0.0912, 0.3758, 0.84], ["O", 0.6941, 0.1575, 0.6274], ["O", 0.679, 0.3447, 0.5664], ["Ca", 0.4766, 0.7195, 0.6408], ["O", 0.0074, 0.5056, 0.566], ["O", 0.3486, 0.1807, 0.6165], ["Al", 0.7367, 0.718, 0.8869], ["O", 0.1896, 0.3622, 0.5657], ["Ca", 0.0059, 0.3365, 0.5903], ["Ca", 0.4749, 0.034, 0.6503], ["Ca", 0.0059, 0.8375, 0.5791], ["O", 0.1058, 0.5877, 0.859], ["O", 0.498, 0.9997, 0.5665], ["O", 0.7904, 0.8851, 0.8743], ["O", 0.9949, 0.9657, 0.9639], ["O", 0.6923, 0.8377, 0.6193], ["O", 0.8469, 0.5615, 0.7707], ["Ca", 0.6457, 0.4317, 0.7945], ["O", 0.6774, 0.8398, 0.5655], ["Ca", 0.1594, 0.0108, 0.9372], ["O", 0.0148, 0.0235, 0.5651]]}, "structure_after_r2scan": {"lattice_angstrom": [[9.567, 5.524, 0.0], [-9.567, 5.524, 0.0], [0.0, 0.0, 52.867]], "sites_fractional": [["Ga", 0.9994, 0.5012, 0.5315], ["Ga", 0.1703, 0.8327, 0.5309], ["Ga", 0.0015, 0.005, 0.5306], ["Ga", 0.1664, 0.3352, 0.5294], ["Ga", 0.3341, 0.6688, 0.5293], ["Ga", 0.3338, 0.1667, 0.5305], ["Ga", 0.4995, 0.5001, 0.5294], ["Ga", 0.6681, 0.8355, 0.5308], ["Ga", 0.4991, 0.0018, 0.5312], ["Ga", 0.6687, 0.3364, 0.5316], ["Ga", 0.8293, 0.6646, 0.5306], ["Ga", 0.8341, 0.1665, 0.5314], ["N", 0.1667, 0.6659, 0.5184], ["N", 0.3334, 0.0001, 0.5184], ["N", 0.1682, 0.1697, 0.5183], ["N", 0.3338, 0.5016, 0.5179], ["N", 0.5007, 0.836, 0.5187], ["N", 0.5018, 0.3347, 0.5187], ["N", 0.665, 0.6673, 0.5183], ["N", 0.8341, 0.0016, 0.5184], ["N", 0.6675, 0.1685, 0.5194], ["N", 0.8337, 0.501, 0.5186], ["N", 0.0006, 0.8342, 0.5198], ["N", 0.9991, 0.334, 0.5188], ["Ga", 0.1662, 0.6664, 0.4816], ["Ga", 0.3335, 0.9999, 0.4817], ["Ga", 0.167, 0.167, 0.4815], ["Ga", 0.3334, 0.5002, 0.4812], ["Ga", 0.5004, 0.8342, 0.4817], ["Ga", 0.5006, 0.3333, 0.4817], ["Ga", 0.6667, 0.667, 0.4815], ["Ga", 0.8335, 0.0005, 0.4817], ["Ga", 0.6669, 0.167, 0.4822], ["Ga", 0.8333, 0.4999, 0.4818], ["Ga", 0.0002, 0.8335, 0.4822], ["Ga", 0.9994, 0.3334, 0.4818], ["N", 0.0, 0.5, 0.4695], ["N", 0.1667, 0.8333, 0.4695], ["N", 0.0, 0.0, 0.4695], ["N", 0.1667, 0.3333, 0.4695], ["N", 0.3333, 0.6667, 0.4695], ["N", 0.3333, 0.1667, 0.4695], ["N", 0.5, 0.5, 0.4695], ["N", 0.6667, 0.8333, 0.4695], ["N", 0.5, 0.0, 0.4695], ["N", 0.6667, 0.3333, 0.4695], ["N", 0.8333, 0.6667, 0.4695], ["N", 0.8333, 0.1667, 0.4695], ["Ga", 0.0, 0.5, 0.4325], ["Ga", 0.1667, 0.8333, 0.4325], ["Ga", 0.0, 0.0, 0.4325], ["Ga", 0.1667, 0.3333, 0.4325], ["Ga", 0.3333, 0.6667, 0.4325], ["Ga", 0.3333, 0.1667, 0.4325], ["Ga", 0.5, 0.5, 0.4325], ["Ga", 0.6667, 0.8333, 0.4325], ["Ga", 0.5, 0.0, 0.4325], ["Ga", 0.6667, 0.3333, 0.4325], ["Ga", 0.8333, 0.6667, 0.4325], ["Ga", 0.8333, 0.1667, 0.4325], ["N", 0.1667, 0.6667, 0.4204], ["N", 0.3333, 1.0, 0.4204], ["N", 0.1667, 0.1667, 0.4204], ["N", 0.3333, 0.5, 0.4204], ["N", 0.5, 0.8333, 0.4204], ["N", 0.5, 0.3333, 0.4204], ["N", 0.6667, 0.6667, 0.4204], ["N", 0.8333, 1.0, 0.4204], ["N", 0.6667, 0.1667, 0.4204], ["N", 0.8333, 0.5, 0.4204], ["N", 0.0, 0.8333, 0.4204], ["N", 1.0, 0.3333, 0.4204], ["Ga", 0.1667, 0.6667, 0.3833], ["Ga", 0.3333, 1.0, 0.3833], ["Ga", 0.1667, 0.1667, 0.3833], ["Ga", 0.3333, 0.5, 0.3833], ["Ga", 0.5, 0.8333, 0.3833], ["Ga", 0.5, 0.3333, 0.3833], ["Ga", 0.6667, 0.6667, 0.3833], ["Ga", 0.8333, 1.0, 0.3833], ["Ga", 0.6667, 0.1667, 0.3833], ["Ga", 0.8333, 0.5, 0.3833], ["Ga", 0.0, 0.8333, 0.3833], ["Ga", 1.0, 0.3333, 0.3833], ["N", 0.0, 0.5, 0.3712], ["N", 0.1667, 0.8333, 0.3712], ["N", 0.0, 0.0, 0.3712], ["N", 0.1667, 0.3333, 0.3712], ["N", 0.3333, 0.6667, 0.3712], ["N", 0.3333, 0.1667, 0.3712], ["N", 0.5, 0.5, 0.3712], ["N", 0.6667, 0.8333, 0.3712], ["N", 0.5, 0.0, 0.3712], ["N", 0.6667, 0.3333, 0.3712], ["N", 0.8333, 0.6667, 0.3712], ["N", 0.8333, 0.1667, 0.3712], ["Ga", 0.0, 0.5, 0.3342], ["Ga", 0.1667, 0.8333, 0.3342], ["Ga", 0.0, 0.0, 0.3342], ["Ga", 0.1667, 0.3333, 0.3342], ["Ga", 0.3333, 0.6667, 0.3342], ["Ga", 0.3333, 0.1667, 0.3342], ["Ga", 0.5, 0.5, 0.3342], ["Ga", 0.6667, 0.8333, 0.3342], ["Ga", 0.5, 0.0, 0.3342], ["Ga", 0.6667, 0.3333, 0.3342], ["Ga", 0.8333, 0.6667, 0.3342], ["Ga", 0.8333, 0.1667, 0.3342], ["N", 0.1667, 0.6667, 0.3221], ["N", 0.3333, 1.0, 0.3221], ["N", 0.1667, 0.1667, 0.3221], ["N", 0.3333, 0.5, 0.3221], ["N", 0.5, 0.8333, 0.3221], ["N", 0.5, 0.3333, 0.3221], ["N", 0.6667, 0.6667, 0.3221], ["N", 0.8333, 1.0, 0.3221], ["N", 0.6667, 0.1667, 0.3221], ["N", 0.8333, 0.5, 0.3221], ["N", 0.0, 0.8333, 0.3221], ["N", 1.0, 0.3333, 0.3221], ["H", 0.3333, 1.0, 0.3028], ["H", 0.1667, 0.1667, 0.3028], ["H", 0.3333, 0.5, 0.3028], ["H", 0.5, 0.8333, 0.3028], ["H", 0.6667, 0.6667, 0.3028], ["H", 0.6667, 0.1667, 0.3028], ["H", 0.8333, 0.5, 0.3028], ["H", 0.0, 0.8333, 0.3028], ["H", 1.0, 0.3333, 0.3028], ["Ga", 0.0091, 0.5149, 0.9976], ["Ga", 0.182, 0.8408, 0.0007], ["Ga", 0.996, 0.9948, 0.9983], ["Ga", 0.1676, 0.3415, 0.0055], ["Ga", 0.314, 0.6545, 0.9996], ["Ga", 0.3368, 0.1743, 0.9978], ["Ga", 0.511, 0.5025, 0.9993], ["Ga", 0.6587, 0.8305, 0.9975], ["Ga", 0.4785, 0.9828, 0.002], ["Ga", 0.6647, 0.3212, 0.0021], ["Ga", 0.8544, 0.6621, 0.9993], ["Ga", 0.8333, 0.165, 0.9975], ["N", 0.1644, 0.672, 0.0144], ["N", 0.3331, 0.0134, 0.0137], ["N", 0.1655, 0.1689, 0.0104], ["N", 0.3422, 0.5025, 0.0122], ["N", 0.4888, 0.8207, 0.0119], ["N", 0.501, 0.3335, 0.0125], ["N", 0.6802, 0.6714, 0.0097], ["N", 0.8297, 0.9967, 0.0107], ["N", 0.6598, 0.1491, 0.0117], ["N", 0.8313, 0.4886, 0.013], ["N", 0.0095, 0.8369, 0.0117], ["N", 0.9965, 0.3361, 0.0117], ["Ga", 0.1658, 0.667, 0.05], ["Ga", 0.333, 0.002, 0.0499], ["Ga", 0.1667, 0.1651, 0.0486], ["Ga", 0.3366, 0.5022, 0.0495], ["Ga", 0.499, 0.8313, 0.0489], ["Ga", 0.4995, 0.3331, 0.049], ["Ga", 0.6697, 0.6682, 0.0477], ["Ga", 0.8325, 0.9996, 0.0479], ["Ga", 0.6663, 0.1638, 0.0488], ["Ga", 0.8335, 0.4989, 0.0492], ["Ga", 0.0013, 0.8337, 0.0486], ["Ga", 0.9971, 0.3339, 0.049], ["N", 0.0, 0.5, 0.0612], ["N", 0.1667, 0.8333, 0.0612], ["N", 0.0, 0.0, 0.0612], ["N", 0.1667, 0.3333, 0.0612], ["N", 0.3333, 0.6667, 0.0612], ["N", 0.3333, 0.1667, 0.0612], ["N", 0.5, 0.5, 0.0612], ["N", 0.6667, 0.8333, 0.0612], ["N", 0.5, 0.0, 0.0612], ["N", 0.6667, 0.3333, 0.0612], ["N", 0.8333, 0.6667, 0.0612], ["N", 0.8333, 0.1667, 0.0612], ["Ga", 0.0, 0.5, 0.0983], ["Ga", 0.1667, 0.8333, 0.0983], ["Ga", 0.0, 0.0, 0.0983], ["Ga", 0.1667, 0.3333, 0.0983], ["Ga", 0.3333, 0.6667, 0.0983], ["Ga", 0.3333, 0.1667, 0.0983], ["Ga", 0.5, 0.5, 0.0983], ["Ga", 0.6667, 0.8333, 0.0983], ["Ga", 0.5, 0.0, 0.0983], ["Ga", 0.6667, 0.3333, 0.0983], ["Ga", 0.8333, 0.6667, 0.0983], ["Ga", 0.8333, 0.1667, 0.0983], ["N", 0.1667, 0.6667, 0.1104], ["N", 0.3333, 1.0, 0.1104], ["N", 0.1667, 0.1667, 0.1104], ["N", 0.3333, 0.5, 0.1104], ["N", 0.5, 0.8333, 0.1104], ["N", 0.5, 0.3333, 0.1104], ["N", 0.6667, 0.6667, 0.1104], ["N", 0.8333, 1.0, 0.1104], ["N", 0.6667, 0.1667, 0.1104], ["N", 0.8333, 0.5, 0.1104], ["N", 0.0, 0.8333, 0.1104], ["N", 1.0, 0.3333, 0.1104], ["Ga", 0.1667, 0.6667, 0.1474], ["Ga", 0.3333, 1.0, 0.1474], ["Ga", 0.1667, 0.1667, 0.1474], ["Ga", 0.3333, 0.5, 0.1474], ["Ga", 0.5, 0.8333, 0.1474], ["Ga", 0.5, 0.3333, 0.1474], ["Ga", 0.6667, 0.6667, 0.1474], ["Ga", 0.8333, 1.0, 0.1474], ["Ga", 0.6667, 0.1667, 0.1474], ["Ga", 0.8333, 0.5, 0.1474], ["Ga", 0.0, 0.8333, 0.1474], ["Ga", 1.0, 0.3333, 0.1474], ["N", 0.0, 0.5, 0.1595], ["N", 0.1667, 0.8333, 0.1595], ["N", 0.0, 0.0, 0.1595], ["N", 0.1667, 0.3333, 0.1595], ["N", 0.3333, 0.6667, 0.1595], ["N", 0.3333, 0.1667, 0.1595], ["N", 0.5, 0.5, 0.1595], ["N", 0.6667, 0.8333, 0.1595], ["N", 0.5, 0.0, 0.1595], ["N", 0.6667, 0.3333, 0.1595], ["N", 0.8333, 0.6667, 0.1595], ["N", 0.8333, 0.1667, 0.1595], ["Ga", 0.0, 0.5, 0.1965], ["Ga", 0.1667, 0.8333, 0.1965], ["Ga", 0.0, 0.0, 0.1965], ["Ga", 0.1667, 0.3333, 0.1965], ["Ga", 0.3333, 0.6667, 0.1965], ["Ga", 0.3333, 0.1667, 0.1965], ["Ga", 0.5, 0.5, 0.1965], ["Ga", 0.6667, 0.8333, 0.1965], ["Ga", 0.5, 0.0, 0.1965], ["Ga", 0.6667, 0.3333, 0.1965], ["Ga", 0.8333, 0.6667, 0.1965], ["Ga", 0.8333, 0.1667, 0.1965], ["N", 0.1667, 0.6667, 0.2086], ["N", 0.3333, 1.0, 0.2086], ["N", 0.1667, 0.1667, 0.2086], ["N", 0.3333, 0.5, 0.2086], ["N", 0.5, 0.8333, 0.2086], ["N", 0.5, 0.3333, 0.2086], ["N", 0.6667, 0.6667, 0.2086], ["N", 0.8333, 1.0, 0.2086], ["N", 0.6667, 0.1667, 0.2086], ["N", 0.8333, 0.5, 0.2086], ["N", 0.0, 0.8333, 0.2086], ["N", 1.0, 0.3333, 0.2086], ["H", 0.3333, 1.0, 0.2279], ["H", 0.1667, 0.1667, 0.2279], ["H", 0.3333, 0.5, 0.2279], ["H", 0.5, 0.8333, 0.2279], ["H", 0.6667, 0.6667, 0.2279], ["H", 0.6667, 0.1667, 0.2279], ["H", 0.8333, 0.5, 0.2279], ["H", 0.0, 0.8333, 0.2279], ["H", 1.0, 0.3333, 0.2279], ["O", 0.0556, 0.9968, 0.7915], ["O", 0.4712, 0.5094, 0.8152], ["O", 0.9556, 0.6343, 0.9717], ["Ca", 0.2377, 0.7923, 0.8328], ["O", 0.9876, 0.4831, 0.6198], ["O", 0.1999, 0.2945, 0.8227], ["O", 0.9998, 0.468, 0.9246], ["O", 0.3346, 0.1657, 0.5648], ["O", 0.7611, 0.3733, 0.8148], ["Ca", 0.793, 0.3637, 0.6474], ["O", 0.5356, 0.6133, 0.8819], ["O", 0.3539, 0.1906, 0.9619], ["Ca", 0.0266, 0.1792, 0.6925], ["Ca", 0.6499, 0.662, 0.5894], ["Ca", 0.5439, 0.8615, 0.8831], ["Ca", 0.9532, 0.4795, 0.7013], ["Ca", 0.4983, 0.3343, 0.5889], ["O", 0.6144, 0.8356, 0.9638], ["Ca", 0.1013, 0.0455, 0.6427], ["Ca", 0.3824, 0.4374, 0.8535], ["O", 0.2325, 0.6137, 0.6641], ["Ca", 0.1183, 0.397, 0.647], ["O", 0.46, 0.9501, 0.8527], ["O", 0.9124, 0.9616, 0.6718], ["O", 0.3777, 0.7529, 0.9168], ["O", 0.8896, 0.6145, 0.6707], ["Ca", 0.9343, 0.4799, 0.7878], ["Ca", 0.8371, 0.514, 0.5913], ["Ca", 0.1787, 0.1866, 0.5887], ["Ca", 0.3254, 0.9976, 0.5906], ["O", 0.2016, 0.951, 0.6714], ["O", 0.9931, 0.5187, 0.7446], ["O", 0.8027, 0.6252, 0.8809], ["O", 0.3379, 0.6561, 0.5651], ["Ca", 0.8233, 0.4492, 0.856], ["Ca", 0.5005, 0.9282, 0.9429], ["O", 0.9918, 0.8201, 0.6209], ["Ca", 0.7787, 0.7224, 0.6441], ["O", 0.3314, 0.5101, 0.6094], ["O", 0.814, 0.6591, 0.5654], ["Al", 0.3202, 0.3971, 0.7984], ["O", 0.1343, 0.6927, 0.7944], ["Ca", 0.6692, 0.1701, 0.5858], ["Ca", 0.745, 0.0192, 0.6517], ["O", 0.5179, 0.2794, 0.6706], ["Ca", 0.0896, 0.0595, 0.83], ["Ca", 0.0822, 0.3459, 0.9461], ["Ca", 0.4271, 0.3813, 0.6443], ["Ca", 0.0389, 0.7702, 0.8791], ["O", 0.2159, 0.4254, 0.7758], ["Ca", 0.8155, 0.9684, 0.9412], ["O", 0.0579, 0.1577, 0.9148], ["O", 0.659, 0.5032, 0.6169], ["Ca", 0.5022, 0.8379, 0.5879], ["Ca", 0.3788, 0.09, 0.8695], ["O", 0.0818, 0.8123, 0.92], ["Ca", 0.1875, 0.5566, 0.8968], ["O", 0.8626, 0.1872, 0.9632], ["Ca", 0.1526, 0.6901, 0.9457], ["Ca", 0.2158, 0.6161, 0.7596], ["O", 0.544, 0.6005, 0.6669], ["Ca", 0.1513, 0.1682, 0.7658], ["Ca", 0.6522, 0.1605, 0.837], ["O", 0.2087, 0.2583, 0.6654], ["O", 0.5866, 0.285, 0.8609], ["Al", 0.2123, 0.296, 0.9004], ["O", 0.8583, 0.2505, 0.8558], ["O", 0.5293, 0.902, 0.6668], ["Ca", 0.7695, 0.2827, 0.9351], ["Ca", 0.1717, 0.6563, 0.591], ["O", 0.1764, 0.5334, 0.9743], ["Al", 0.5269, 0.3368, 0.9542], ["O", 0.6381, 0.284, 0.9685], ["O", 0.9248, 0.3021, 0.6745], ["O", 0.8381, 0.1661, 0.5665], ["O", 0.0102, 0.1706, 0.6157], ["Ca", 0.8482, 0.6357, 0.9317], ["Ca", 0.9928, 0.8326, 0.6944], ["O", 0.172, 0.3728, 0.8744], ["O", 0.3331, 0.2532, 0.8875], ["Ca", 0.3088, 0.1654, 0.6916], ["Ca", 0.4914, 0.6227, 0.9334], ["Ca", 0.1182, 0.7287, 0.6482], ["O", 0.4784, 0.4968, 0.5653], ["O", 0.1769, 0.8233, 0.5658], ["O", 0.171, 0.9388, 0.8506], ["O", 0.3334, 0.8317, 0.6167], ["O", 0.277, 0.4345, 0.9222], ["Ca", 0.8406, 0.0001, 0.5909], ["Al", 0.8713, 0.5846, 0.7422], ["Ca", 0.348, 0.4278, 0.741], ["O", 0.5242, 0.4881, 0.9648], ["O", 0.7576, 0.4758, 0.7194], ["O", 0.6331, 0.3934, 0.9267], ["O", 0.357, 0.6188, 0.7297], ["Al", 0.3328, 0.5046, 0.5764], ["O", 0.1892, 0.2097, 0.7233], ["Ca", 0.5681, 0.4183, 0.8905], ["O", 0.3231, 0.8688, 0.9732], ["Ca", 0.018, 0.7998, 0.7772], ["Ca", 0.6544, 0.4944, 0.6873], ["O", 0.385, 0.3187, 0.7763], ["Ca", 0.8729, 0.1199, 0.8868], ["Ca", 0.4207, 0.6994, 0.6922], ["O", 0.9765, 0.7638, 0.7342], ["O", 0.7306, 0.7457, 0.921], ["O", 0.6845, 0.0536, 0.9147], ["Ca", 0.0676, 0.3882, 0.8415], ["O", 0.6682, 0.155, 0.6276], ["O", 0.6711, 0.3433, 0.5668], ["Ca", 0.438, 0.7136, 0.6401], ["O", 0.9985, 0.5031, 0.566], ["O", 0.3312, 0.171, 0.6173], ["Al", 0.7194, 0.7285, 0.8874], ["O", 0.1822, 0.3578, 0.565], ["Ca", 0.0018, 0.3346, 0.5898], ["Ca", 0.4535, 0.0441, 0.6511], ["Ca", 0.0005, 0.8338, 0.5798], ["O", 0.0879, 0.6031, 0.8588], ["O", 0.4959, 0.0014, 0.5663], ["O", 0.7724, 0.8951, 0.8747], ["O", 0.9903, 0.9754, 0.9643], ["O", 0.6695, 0.8329, 0.6189], ["O", 0.8145, 0.5808, 0.7736], ["Ca", 0.6139, 0.4429, 0.7959], ["O", 0.6696, 0.8374, 0.5652], ["Ca", 0.1532, 0.0317, 0.9367], ["O", 0.0095, 0.019, 0.5654]]}, "definitions": "The barrier for holes is the channel's valence edge less the insulator's, and that for electrons is the insulator's conduction edge less the channel's. By our own rule, the glass's valence edge passes over one filled level for every 20 anions, which in oxides usually puts it 0.2 to 0.7 eV under the highest, and with nitrogen can put it further. Its conduction edge passes over up to as many empty levels that are spread over fewer than ten atoms.", "run_times": ["r²SCAN and HSE06 on the channel's crystal (4 atoms): 11 s on 16 vCPUs (Intel Xeon).", "melt, quench and vibrations of the glass with PET-MAD, 6 runs (113 atoms): 914 to 3,038 s each on 4 vCPUs (AMD EPYC, Intel Xeon).", "r²SCAN relaxation of the glass in the DFT code, 6 runs (113 atoms): 83 to 1,224 s each on 16 vCPUs (AMD EPYC, Intel Xeon).", "levels of the glass in the DFT code, once with HSE06 and twice with dielectric-dependent PBE0, 6 runs (113 atoms): 298 to 519 s each on 16 vCPUs (AMD EPYC, Intel Xeon).", "melt and quench of the insulator on the channel with PET-MAD, 10 runs (296 atoms): 811 to 6,843 s each on 16 vCPUs (AMD EPYC, Intel Xeon).", "r²SCAN relaxation of the stack in the DFT code, 10 runs (386 atoms): 426 to 1,309 s each on 16 vCPUs (AMD EPYC, Intel Xeon)."]}